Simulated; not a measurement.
{"formula": "YAgW2O8", "space_group": "C2/m", "property": "phonon spectrum", "method": {"name": "harmonic phonons by finite displacements in r²SCAN", "program": "The DFT code for the forces and phonopy 4.13 for the interpolation, with our own scripts for the force constants and sums", "known_error": "In our tests of r²SCAN on insulators without moments, the highest optical frequency at Γ, without any longitudinal shift, was typically 1.3% from the measured one (91 crystals) and the entropy at 298 K 1.2% (62), with nine in ten within about 6 and 4%, but one soft polar mode was 30% too low."}, "notes": ["The force constants are from frozen waves at 6 distinct wavevectors, on a superlattice that is at least 14 Å across.", "The LO–TO splitting is from Born charges and ε∞ found by perturbation theory with r²SCAN.", "The optical frequencies at Γ are without the shift of the longitudinal modes.", "The sums over the modes are given whether or not the crystal survives to each temperature, and leave out anharmonicity and thermal expansion.", "An instability between the calculated wavevectors could be missed, as could a weak one to a uniform strain.", "The Debye temperature is that of a Debye spectrum with the same mean frequency, and can lie far from the usual one, which rests on the sound waves.", "The dispersion's lines are in the reciprocal axes of the conventional cell, and run from Γ up to the wave that doubles the primitive cell. A point with * is interpolated, which is least sure for the lowest branches, and can make a real mode imaginary. At ζ = 0 the longitudinal modes have their shift for that direction.", "Wavevectors q are in the reciprocal axes of the conventional cell. After ≡ comes the shortest equivalent one.", "The values leave out spin–orbit coupling.", "The remaining notes are on the crystal's structure and ground state.", "r²SCAN puts Cu's and Ag's filled d levels too high, so such a compound's gap is typically 0.8 to 1.5 eV too narrow, and can close."], "caution": "The crystal's structure or ground state is in some doubt; see the notes after the results.", "values": {"has_imaginary_modes": false, "highest_frequency_cm-1": 965, "optical_frequencies_at_gamma_cm-1": [30, 38, 62, 67, 72, 84, 96, 105, 111, 114, 119, 127, 129, 144, 148, 156, 175, 175, 176, 177, 191, 195, 198, 219, 229, 233, 233, 246, 255, 262, 276, 282, 298, 306, 318, 320, 329, 351, 354, 358, 365, 368, 370, 389, 396, 397, 398, 412, 438, 462, 483, 485, 526, 575, 590, 625, 661, 706, 717, 740, 755, 813, 823, 825, 840, 897, 899, 920, 938], "highest_longitudinal_frequency_at_gamma_cm-1": 961, "frequencies_at_zone_boundary_cm-1": {"q = (0, 0, 1/2)": [25, 33, 57, 61, 62, 69, 75, 88, 98, 100, 109, 114, 114, 118, 122, 140, 151, 157, 167, 167, 176, 180, 180, 198, 204, 208, 212, 214, 219, 235, 253, 255, 264, 266, 277, 290, 308, 316, 325, 325, 348, 349, 351, 370, 385, 388, 391, 393, 396, 404, 407, 425, 468, 483, 489, 532, 609, 629, 659, 701, 702, 717, 734, 740, 812, 814, 879, 882, 898, 904, 908, 931], "q = (1, 0, 0) ≡ (0, 1, 0)": [31, 38, 57, 59, 63, 69, 77, 81, 92, 96, 98, 111, 122, 123, 131, 140, 151, 152, 160, 165, 174, 176, 180, 190, 202, 205, 219, 225, 232, 244, 246, 246, 264, 278, 300, 308, 309, 311, 316, 335, 336, 350, 356, 359, 376, 381, 386, 395, 399, 405, 439, 459, 460, 485, 493, 535, 578, 597, 628, 660, 713, 722, 723, 779, 804, 814, 838, 869, 898, 907, 926, 965], "q = (1/2, 1/2, 0)": [33, 35, 48, 52, 62, 69, 70, 85, 93, 100, 104, 111, 114, 130, 130, 136, 149, 156, 156, 161, 183, 187, 192, 196, 199, 212, 216, 221, 231, 244, 246, 249, 259, 273, 285, 290, 305, 323, 326, 327, 342, 347, 361, 362, 368, 380, 388, 390, 401, 402, 412, 434, 472, 485, 486, 531, 596, 617, 653, 681, 708, 725, 738, 757, 814, 823, 831, 862, 899, 902, 936, 944], "q = (1/2, 1/2, 1/2)": [33, 34, 46, 59, 66, 71, 80, 87, 95, 100, 105, 109, 116, 125, 132, 134, 155, 162, 162, 164, 170, 182, 185, 188, 194, 194, 211, 217, 232, 236, 253, 257, 262, 270, 283, 298, 311, 318, 329, 334, 341, 346, 362, 370, 376, 385, 392, 397, 399, 403, 432, 445, 475, 483, 490, 530, 580, 597, 628, 661, 714, 715, 740, 741, 810, 818, 862, 885, 907, 912, 915, 942], "q = (1, 0, 1/2)": [33, 35, 58, 63, 65, 75, 87, 88, 97, 97, 106, 116, 118, 129, 130, 133, 154, 158, 160, 170, 171, 186, 189, 192, 198, 206, 206, 212, 221, 241, 252, 261, 275, 287, 288, 304, 308, 317, 325, 329, 335, 344, 363, 367, 374, 378, 389, 391, 393, 408, 419, 423, 478, 483, 484, 529, 596, 596, 646, 678, 684, 716, 728, 744, 806, 813, 869, 894, 896, 906, 933, 941]}, "dispersion_cm-1": {"(ζ, 0, 0)": {"ζ = 0": [0, 0, 0, 30, 38, 62, 67, 74, 84, 96, 105, 111, 115, 119, 127, 129, 144, 148, 156, 175, 176, 177, 180, 191, 198, 219, 222, 229, 233, 233, 246, 262, 266, 276, 283, 298, 306, 318, 321, 329, 351, 357, 358, 368, 370, 374, 390, 396, 397, 398, 412, 438, 477, 483, 485, 526, 590, 625, 625, 700, 717, 740, 755, 768, 813, 825, 836, 840, 897, 904, 920, 938], "ζ = 1/2*": [33, 34, 45, 56, 60, 67, 68, 90, 93, 98, 100, 105, 118, 123, 131, 132, 141, 156, 159, 172, 176, 185, 188, 203, 204, 207, 220, 221, 228, 242, 247, 254, 266, 271, 287, 296, 304, 317, 317, 334, 343, 350, 354, 363, 373, 380, 383, 395, 397, 401, 408, 436, 474, 483, 488, 531, 595, 618, 652, 678, 710, 728, 740, 772, 810, 819, 837, 857, 896, 906, 922, 950], "ζ = 1": [31, 38, 57, 59, 63, 69, 77, 81, 92, 96, 98, 111, 122, 123, 131, 140, 151, 152, 160, 165, 174, 176, 180, 190, 202, 205, 219, 225, 232, 244, 246, 246, 264, 278, 300, 308, 309, 311, 316, 335, 336, 350, 356, 359, 376, 381, 386, 395, 399, 405, 439, 459, 460, 485, 493, 535, 578, 597, 628, 660, 713, 722, 723, 779, 804, 814, 838, 869, 898, 907, 926, 965]}, "(0, ζ, 0)": {"ζ = 0": [0, 0, 0, 30, 45, 62, 67, 72, 84, 96, 105, 111, 114, 119, 129, 134, 144, 148, 156, 175, 175, 177, 182, 191, 195, 219, 224, 229, 233, 233, 246, 255, 262, 276, 282, 298, 306, 318, 320, 343, 351, 354, 360, 365, 368, 385, 389, 396, 397, 412, 438, 462, 462, 485, 503, 526, 575, 590, 625, 661, 706, 717, 740, 757, 813, 823, 825, 871, 897, 899, 938, 961], "ζ = 1/2*": [26, 39, 40, 41, 62, 67, 73, 76, 89, 91, 105, 111, 114, 124, 127, 135, 150, 155, 164, 165, 176, 180, 183, 188, 193, 213, 219, 229, 233, 238, 247, 248, 265, 267, 293, 301, 303, 318, 328, 339, 347, 350, 353, 362, 373, 381, 392, 395, 399, 410, 435, 460, 464, 485, 495, 532, 577, 594, 627, 660, 709, 716, 732, 769, 809, 818, 832, 871, 899, 902, 932, 964], "ζ = 1": [31, 38, 57, 59, 63, 69, 77, 81, 92, 96, 98, 111, 122, 123, 131, 140, 151, 152, 160, 165, 174, 176, 180, 190, 202, 205, 219, 225, 232, 244, 246, 246, 264, 278, 300, 308, 309, 311, 316, 335, 336, 350, 356, 359, 376, 381, 386, 395, 399, 405, 439, 459, 460, 485, 493, 535, 578, 597, 628, 660, 713, 722, 723, 779, 804, 814, 838, 869, 898, 907, 926, 965]}, "(0, 0, ζ)": {"ζ = 0": [0, 0, 0, 30, 38, 62, 67, 73, 84, 96, 105, 111, 116, 119, 127, 129, 144, 152, 156, 175, 176, 177, 179, 191, 196, 198, 219, 229, 233, 234, 246, 258, 262, 276, 292, 298, 306, 318, 324, 329, 351, 355, 358, 368, 370, 378, 396, 397, 398, 412, 428, 438, 468, 483, 485, 526, 590, 625, 638, 706, 713, 717, 740, 755, 813, 825, 840, 868, 897, 905, 920, 938], "ζ = 1/4*": [17, 34, 37, 43, 61, 63, 71, 84, 88, 97, 99, 101, 116, 122, 129, 133, 145, 157, 163, 169, 173, 180, 187, 193, 197, 204, 218, 225, 225, 238, 241, 260, 261, 272, 290, 294, 302, 322, 322, 325, 351, 351, 359, 363, 378, 383, 389, 400, 402, 406, 415, 432, 468, 481, 489, 530, 597, 635, 639, 702, 706, 727, 738, 740, 814, 816, 863, 873, 898, 903, 916, 937], "ζ = 1/2": [25, 33, 57, 61, 62, 69, 75, 88, 98, 100, 109, 114, 114, 118, 122, 140, 151, 157, 167, 167, 176, 180, 180, 198, 204, 208, 212, 214, 219, 235, 253, 255, 264, 266, 277, 290, 308, 316, 325, 325, 348, 349, 351, 370, 385, 388, 391, 393, 396, 404, 407, 425, 468, 483, 489, 532, 609, 629, 659, 701, 702, 717, 734, 740, 812, 814, 879, 882, 898, 904, 908, 931]}}, "density_of_states": {"bin_width_cm-1": 50, "percent_of_modes": [4, 10, 9, 12, 8, 7, 8, 10, 4, 4, 1, 2, 2, 2, 5, 1, 3, 3, 4, 0]}, "mean_frequency_cm-1": 361, "mean_frequency_by_element_cm-1": {"Ag": 70, "Y": 179, "W": 197, "O": 461}, "debye_temperature_of_the_mean_frequency_K": 693, "widest_gap_cm-1": 39, "branch_groups": [{"branches": 55, "range_cm-1": [0, 503], "kinetic_energy_percent": {"O": 58, "W": 20, "Ag": 11, "Y": 11}}, {"branches": 1, "range_cm-1": [526, 535], "kinetic_energy_percent": {"O": 99}}, {"branches": 8, "range_cm-1": [574, 784], "kinetic_energy_percent": {"O": 94}}, {"branches": 8, "range_cm-1": [804, 965], "kinetic_energy_percent": {"O": 94}}], "zero_point_energy_meV_per_atom": 67.2, "vibrational_free_energy_meV_per_atom": {"50 K": 67, "100 K": 64, "200 K": 52, "298 K": 33, "600 K": -62, "1000 K": -243}, "vibrational_entropy_J_per_K_mol_atoms": {"50 K": 2.5, "100 K": 7.0, "200 K": 15.5, "298 K": 22.4, "600 K": 37.1, "1000 K": 49.2}, "isochoric_heat_capacity_J_per_K_mol_atoms": {"50 K": 4.2, "100 K": 9.1, "200 K": 15.5, "298 K": 18.9, "600 K": 22.9, "1000 K": 24.1}, "isochoric_specific_heat_at_298_K_J_per_g_K": 0.328, "mean_on_site_force_constant_N_per_m": {"Ag": 42, "Y": 193, "W": 796, "O": 256}, "rms_displacement_along_one_axis_at_298_K_Å": {"Ag": 0.169, "Y": 0.073, "W": 0.067, "O": 0.09}, "rms_displacement_along_one_axis_at_0_K_Å": {"Ag": 0.054, "Y": 0.036, "W": 0.028, "O": 0.057}, "rms_displacement_by_axis_at_298_K_Å": {"Ag": {"a": 0.129, "b": 0.245, "c": 0.121}, "Y": {"a": 0.07, "b": 0.076, "c": 0.076}, "W": {"a": 0.07, "b": 0.069, "c": 0.067}, "O": {"a": 0.089, "b": 0.093, "c": 0.091}}}, "structure": {"cell": {"a": 9.884, "b": 10.733, "c": 7.217, "beta": 127.24}, "sites": [["Ag", "4i", 0.1841, 0, 0.5166], ["Y", "4g", 0, 0.1941, 0], ["W", "4h", 0, 0.3334, 0.5], ["W", "4i", 0.2933, 0, 0.0301], ["O", "4i", 0.0596, 0, 0.8672], ["O", "4i", 0.4782, 0, 0.662], ["O", "8j", 0.0485, 0.2337, 0.3524], ["O", "8j", 0.1713, 0.3705, 0.0891], ["O", "8j", 0.2254, 0.3754, 0.7538]], "relaxed_in": "r²SCAN", "starting_structure": "a calculated one from the Materials Cloud three-dimensional crystals database, as copied in the data set Massive Atomic Diversity"}, "ground_state": {"method": "r²SCAN", "program": "dft", "energy_above_hull_meV_per_atom": 0, "magnetic_order": "none"}, "notes_on_the_results": {"notes": ["The zone's boundary is listed only where a wave doubles the cell. The softest mode there has 83% of its kinetic energy on Ag and 11% on W, and moves the atoms mostly along b. Ag moves furthest.", "The remaining notes are on the crystal's structure and ground state.", "Learned potentials relaxed some other structures of this formula and put them higher, and DFT didn't calculate them, so one may still be lower."]}, "run_times": {"this_property": ["r²SCAN single point (24 atoms, 4×4×4 k-mesh): 29 s on 4 vCPUs (AMD EPYC).", "r²SCAN single point, 176 runs: from 13 s (24 atoms, 4×4×4 k-mesh) to 59 s (48 atoms, 32 k-points) on 16 vCPUs (AMD EPYC), summing to 90 min.", "r²SCAN DFPT permittivity and Born charges with their ground state (24 atoms, 36 k-points, further k-points of its own for the field's response): 31 s on 16 vCPUs (AMD EPYC).", "phonopy, phonon spectrum and thermal properties from given force constants (24 atoms): 8 s on 4 vCPUs (AMD EPYC).", "phonopy, phonon density of states from given force constants (24 atoms): 4 s on 4 vCPUs (AMD EPYC).", "phonopy, phonon dispersion from given force constants (24 atoms): 2 s on 4 vCPUs (AMD EPYC).", "Together these used 24 vCPU-hours."]}}